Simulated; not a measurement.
{"formula": "Mg2NiAg", "space_group": "P4/mmm", "property": "magnetic ground state among collinear orders", "method": {"name": "r²SCAN", "program": "dft", "known_error": "On metals of V to Ni other than oxides and halides in our tests, it told rightly whether a magnet has a net moment or is an antiferromagnet in 82 of 96, made strong magnets' net moments 14% too large on average, and gave moments to 13 of 22 that have no magnetic order. Its competing phases and elements may have used any of our builds. Put on one zero, their energies agreed within 0.13 meV per atom in nine of ten, but about one magnetic run in fifty ended in another state."}, "notes": ["The moments are spins alone, and a site's is that within a sphere whose radius is about 0.4 of its atom's shortest bond.", "Moments that are too large can reverse the polarisation's sign, as they do in iron.", "In our tests r²SCAN made most magnetic metals' net moments too large, a few by over half. A weak moment can be several times too large, and even a large one may not be real."], "caution": "Some of these results are doubtful; see the notes after them.", "values": {"magnetic_order": "ferromagnetic", "kind_of_order_is_decided_in_this_method": false, "net_moment_μB_per_formula_unit": 0.25, "magnetisation_T": 0.045, "site_moments_μB": {"Ni": 0.29}, "spin_polarisation_at_fermi_level_percent": -14, "list_of_orders": [{"order": "parallel spins", "energy_meV_per_magnetic_atom": 0}, {"order": "spins opposed in all of the Ni–Ni pairs at 4.50 Å", "energy_meV_per_magnetic_atom": 3.4}, {"order": "spins opposed in half of the Ni–Ni pairs at 4.50 Å", "energy_meV_per_magnetic_atom": 3.7}, {"order": "no moments", "energy_meV_per_magnetic_atom": 14.7}]}, "structure": {"cell": {"a": 4.497, "c": 3.149}, "sites": [["Mg", "2e", 0, 0.5, 0.5], ["Ni", "1a", 0, 0, 0], ["Ag", "1c", 0.5, 0.5, 0]], "relaxed_in": "r²SCAN", "starting_structure": "a calculated one from the Alexandria database"}, "ground_state": {"method": "r²SCAN", "program": "dft", "energy_above_hull_meV_per_atom": 86}, "notes_on_the_results": {"notes": ["By their coarse meshes of k-points, the list's energies can be several meV off.", "The polarisation is averaged over about 0.1 eV, and is negative since it favours the minority spin.", "Another structure of this formula, one built by analogy with a form of Mg₂PdAg, in space group P4/mmm too but with its atoms arranged differently, lies 42 meV per atom below the crystal.", "The magnetic order is undecided, since the lowest states are too close to rank with confidence. The values are for one of them. DFT often gives a metal weak moments that the real one lacks, so this one's may not be real.", "No state is clearly lower than this one, of those found from seven collinear starts. The list's distances and energies, per Ni, are from rougher runs with fewer k-points, on the structure relaxed from parallel spins. With the full k-points, and relaxed only where that promised a gain, the best other state (spins opposed in half of the pairs at 4.50 Å) lies 0.2 meV per Ni lower. That is so slight that parallel spins are shown by convention."]}}